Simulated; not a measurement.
{"formula": "K2MgGeTe4", "space_group": "I-42m", "property": "effective masses", "method": {"name": "r²SCAN+rVV10 without spin–orbit coupling or phonons, as the bare bands' conductivity masses, averaged over each edge's carriers at 300 K", "program": "The DFT code and BoltzTraP2 26.3.1", "known_error": "In our tests against HSE06 with spin–orbit coupling, r²SCAN's mean masses were 8% off for the electrons of 12 semiconductors and 13% off for the holes of nine, which were mostly too light."}, "notes": ["A carrier's mass is the harmonic mean over directions.", "The distance to the next band is the least at one k-point, among the states within 0.1 eV of the edge.", "Spin–orbit coupling on its heavy atoms can change the masses markedly.", "Coordinates of k are in the reciprocal axes of the conventional cell.", "The remaining notes are on the crystal's structure and ground state.", "Without spin–orbit coupling, a narrow gap in r²SCAN+rVV10 of a compound of Sb, Te, Hg or Tl can be too wide as well as too narrow.", "With spin–orbit coupling a gap in r²SCAN+rVV10 is usually too narrow, so it needn't be nearer the real one than the gap without."], "caution": "Some of these results are doubtful; see the notes after them.", "values": {"electron_mass_mₑ": 0.38, "electron_masses_by_direction_mₑ": {"in the ab plane": 0.36, "along c": 0.4}, "electron_density_of_states_mass_mₑ": 0.37, "effective_density_of_conduction_states_at_300_K_per_cm3": 5.5e+18, "conduction_bottom_at": "zone-boundary point k = (1, 0, 0)", "distance_to_the_next_conduction_band_eV": 2.57, "hole_mass_mₑ": 0.72, "hole_masses_by_direction_mₑ": {"in the ab plane": 0.6, "along c": 1.2}, "hole_density_of_states_mass_mₑ": 2.2, "effective_density_of_valence_states_at_300_K_per_cm3": 8.2e+19, "valence_top_at": "near k = (0.25, 0.25, 0)", "distance_to_the_next_valence_band_eV": 0.0}, "structure": {"cell": {"a": 8.544, "c": 7.133}, "sites": [["K", "4c", 0, 0.5, 0], ["Mg", "2a", 0, 0, 0], ["Ge", "2b", 0, 0, 0.5], ["Te", "8i", 0.1695, 0.1695, 0.2725]], "relaxed_in": "r²SCAN+rVV10", "starting_structure": "a calculated one, made by putting other elements into a structure from the Materials Project or the Crystallography Open Database and relaxing it with the learned potential PET-OMat"}, "ground_state": {"method": "r²SCAN+rVV10", "program": "dft", "energy_above_hull_meV_per_atom": 0, "magnetic_order": "none"}, "notes_on_the_results": {"notes": ["With spin–orbit coupling the valence top is at Γ, so the holes' masses may differ from these."]}, "run_times": {"this_property": ["r²SCAN+rVV10 single point with band energies, 2 runs (8 atoms, 5×5×5 k-mesh): 10 s (bands at 1 k-point) and 22 s (bands at 27 k-points) on 4 vCPUs.", "r²SCAN+rVV10 single point with band energies, 5 runs (8 atoms, 5×5×5 k-mesh): from 14 s (bands at 249 k-points) to 29 s (bands at 320 k-points) on 16 vCPUs, summing to 95 s.", "BoltzTraP2, band interpolation and Boltzmann transport (8 atoms, 4 bands, 645 irreducible k-points): 12 s on 4 vCPUs (Intel Xeon).", "Together these used 28 vCPU-minutes."]}}